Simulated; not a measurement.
{"material": "amorphous SiO₂/largely crystalline HfO₂ with an oxide layer of 50% Al and 50% Ce, at 10.9×10¹⁴ cations/cm²", "family": "thinner and thicker dipole layers between amorphous silica and largely crystalline hafnia", "design": {"dopant": "Al", "codopant": "Ce", "share": 50, "cations": 12}, "added_cations_1e14_per_cm2": {"Al": 5.44, "Ce": 5.44}, "method": "Learned potentials made this structure. NEP89 quenched the two films, and PET-MAD relaxed them, and then, with every mass set to 25 u, melted the middle of the stack at 5000 K, held it at 3200 K for 4.5 ps, cooled it to 1400 K in 9 ps and then to 100 K, and relaxed it. r²SCAN at 500 eV (PAW, Γ point, dipole correction) then relaxed it for up to 12 steps, towards 0.12 eV/Å. Atoms tagged 0 stayed where the potentials put them, and those tagged 2 moved as one body. The undoped stacks' and crystalline oxides' values were calculated beforehand in the DFT code, with the same PAW files. A threshold shift is the vacuum step of a blank, which is the same stack with a layer of HfO₂, less this stack's. The blank's layer has as many cations as this one. What HSE06 adds to the blank is taken from a blank with eight. No cell was tested for whether bonds still join the silica to the hafnia.", "check_against_measurements": "At this dose the method failed its check. With La, Al and Y, mean shifts from the blank were 0.37 V off, where predicting no shift gives 0.29, though the three came out in the measured order. From the stack with no layer, which wasn't the check's zero, they were 0.20 V off. The measured values were interpolated or scaled from other doses, and the other elements and quantities are unchecked at this one. Measured with Al alone, in other stacks: +40 mV for each 10¹⁴/cm² (Suarez-Segovia et al., IEEE Electron Device Letters), and +0.12 V for 0.56 nm of its oxide (Zheng et al., IEEE Transactions on Electron Devices, 2022). No measured shift was compared for Ce.", "limits": "There is no silicon channel, gate metal or fixed charge, and the layer was put at the interface by hand. The potentials have no explicit long-range electrostatics. PET-MAD's energies favour large dipoles more than r²SCAN's do, so it probably exaggerates differences between layers. The slab's free faces can set its gap. The melt's height is fixed by an assumed volume for each oxide, which the added thickness mostly repeats.", "note": "This is one small glass. Its step scatters from glass to glass by 0.6 to 1.2 V, depending on the layer, so only the mean of many is a prediction. A state's shares are as the DFT code divides it among the atoms, and another division would give other shares.", "zero_of_the_shifts": "The blank only adds HfO₂ to HfO₂, which should shift nothing, yet its vacuum step lies 0.41 ± 0.05 V from that of the stack with no layer, for an unknown cause. So the zero of these shifts is unsure by about that much, and those from the blank were mostly more negative than the measured ones.", "threshold_shift_of_all_cells_V": {"mean": -0.475, "standard_error": 0.065, "cells": 122, "mean_from_the_stack_with_no_layer": -0.058}, "r2SCAN": {"vacuum_step_hafnia_less_silica_eV": -1.036, "slab_gap_eV": 0.758, "highest_filled_state_shares": {"O": 0.94, "Si": 0.0, "Hf": 0.06, "Al": 0.0, "Ce": 0.0}, "lowest_empty_state_shares": {"O": 0.03, "Si": 0.0, "Hf": 0.0, "Al": 0.0, "Ce": 0.97}, "threshold_shift_V": -0.819, "largest_force_left_eV_per_angstrom": 0.072, "dopants": {"Al": {"effective_coordination_number": 4.07, "oxygen_bond_angstrom": 1.779, "share_of_its_oxygens_on_Si": 0.4, "share_of_its_oxygens_on_Hf": 0.36}, "Ce": {"effective_coordination_number": 4.61, "oxygen_bond_angstrom": 2.224, "share_of_its_oxygens_on_Si": 0.48, "share_of_its_oxygens_on_Hf": 0.26}}, "Si_O_Si_bridges": 39, "oxygens_on_one_Si": 18, "O_O_bonds": 0}, "structure_from_the_learned_potentials": {"cell_angstrom": [10.5, 10.5, 31.0], "elements": "O O Si O O Si O Si Si O O O Si O O O O O O O O O O Si O O O O O Si Si O Si Si O O O O Si O O O O Si Si O Si Si Si O O Si Si O Si O O O Si O O O Si O Si O O Si O O O Si O O Hf O O O Hf O Hf O O O O O O Hf O O Hf O O O O O Hf O Hf O Hf O Hf O Hf Hf O Hf Hf Hf O Hf O O Hf O O Hf O Hf O Hf O O O O O O O O Hf Hf O Hf O O O O Hf O Hf O O O Al Al Ce Ce Ce O O O O O Al Al O O O O O O O O O O Al Ce O Ce Ce Al O O O O O", "tags": "101110010000011110111100011001100101111000100010100000101101001000011010121221211211122112111121122211222212222121212122112212211112111222211212111111111111111111111111111111111", "positions_angstrom": [[6.867, 7.817, 11.712], [4.267, 9.809, 9.104], [2.516, 1.424, 12.069], [6.107, 1.522, 16.522], [8.004, 0.715, 21.437], [1.011, 0.326, 7.057], [6.202, 9.382, 7.184], [6.801, 0.997, 12.966], [4.406, 6.244, 7.526], [1.91, 1.123, 5.956], [3.037, 5.492, 7.916], [6.726, 3.792, 5.496], [10.164, 8.204, 6.944], [1.238, 6.611, 10.025], [8.372, 1.109, 13.491], [9.748, 8.115, 13.67], [8.598, 3.47, 11.743], [7.624, 4.59, 7.914], [2.555, 8.88, 10.696], [6.34, 9.944, 13.13], [0.891, 1.598, 12.362], [2.696, 1.019, 10.495], [8.337, 10.475, 8.174], [10.288, 6.881, 9.486], [7.386, 8.302, 9.223], [2.046, 4.123, 9.753], [8.874, 9.556, 11.292], [5.408, 3.419, 7.778], [9.9, 5.67, 8.48], [2.986, 7.776, 11.846], [5.964, 8.366, 12.954], [10.489, 1.35, 7.762], [3.357, 1.663, 6.482], [1.961, 5.39, 10.792], [8.288, 2.269, 6.843], [0.954, 5.147, 12.076], [3.376, 2.757, 12.571], [5.709, 2.16, 19.648], [8.06, 8.264, 10.732], [9.252, 4.658, 5.992], [2.946, 2.609, 7.763], [0.332, 9.541, 6.331], [4.372, 8.143, 12.633], [2.288, 4.052, 8.092], [7.985, 3.82, 6.524], [8.599, 2.178, 9.478], [7.658, 2.685, 10.705], [4.647, 9.438, 7.563], [2.789, 10.122, 9.673], [0.233, 6.815, 6.309], [1.908, 10.267, 8.281], [6.268, 4.406, 8.767], [8.918, 1.454, 8.081], [4.84, 5.424, 6.16], [0.547, 10.019, 16.241], [10.433, 8.205, 8.558], [3.276, 6.224, 11.29], [6.528, 3.749, 10.189], [7.622, 9.087, 7.838], [9.235, 7.067, 10.712], [4.16, 0.255, 6.71], [5.475, 5.844, 8.734], [5.256, 0.134, 16.735], [4.175, 7.852, 7.316], [10.364, 5.351, 6.948], [8.543, 8.26, 6.785], [1.026, 4.237, 7.09], [4.331, 2.825, 13.95], [6.294, 4.166, 18.349], [4.233, 2.712, 5.566], [6.865, 1.454, 11.396], [5.255, 3.833, 6.181], [10.109, 5.848, 16.551], [6.682, 0.708, 25.444], [6.892, 2.54, 21.402], [6.685, 4.208, 25.453], [1.43, 0.706, 25.444], [5.428, 9.465, 19.827], [2.726, 9.449, 25.075], [3.738, 7.314, 18.05], [9.483, 4.187, 20.35], [9.452, 2.456, 23.684], [5.507, 0.73, 21.819], [4.184, 0.685, 17.93], [8.327, 0.56, 18.35], [9.123, 7.708, 25.496], [6.73, 5.955, 23.492], [4.69, 4.241, 19.711], [5.361, 3.931, 21.622], [6.726, 9.458, 23.486], [1.592, 6.152, 21.37], [1.264, 10.457, 14.852], [3.149, 5.59, 20.199], [5.509, 7.866, 21.82], [6.731, 2.465, 23.49], [1.148, 8.629, 16.828], [9.407, 0.819, 20.068], [1.478, 5.952, 23.492], [2.728, 2.452, 25.078], [6.682, 7.709, 25.445], [6.738, 9.428, 21.402], [0.246, 5.73, 19.931], [7.978, 9.455, 25.07], [4.198, 9.451, 23.684], [0.064, 0.706, 23.97], [7.979, 2.454, 25.074], [8.818, 8.126, 17.802], [7.979, 5.955, 25.077], [2.727, 5.95, 25.079], [0.064, 7.705, 23.971], [3.872, 7.702, 25.502], [7.226, 2.43, 17.889], [3.876, 4.201, 25.504], [1.072, 3.897, 17.584], [5.312, 7.703, 23.974], [8.314, 8.64, 20.554], [4.201, 5.953, 23.691], [4.28, 0.689, 20.076], [1.43, 7.702, 25.447], [0.067, 4.206, 23.974], [0.192, 2.43, 19.957], [1.577, 9.438, 21.343], [9.123, 0.703, 25.495], [9.45, 9.456, 23.678], [8.421, 5.801, 19.363], [3.871, 0.697, 25.497], [1.481, 2.462, 23.491], [8.233, 2.664, 19.721], [0.701, 4.186, 21.819], [0.294, 0.697, 21.83], [4.317, 7.691, 20.06], [5.318, 4.205, 23.978], [3.369, 2.054, 15.094], [1.619, 2.3, 21.384], [2.812, 0.637, 21.565], [4.203, 2.455, 23.69], [1.477, 9.453, 23.488], [9.126, 4.203, 25.498], [5.312, 0.703, 23.972], [0.26, 7.745, 21.752], [9.616, 7.533, 19.571], [1.434, 4.205, 25.452], [9.426, 9.93, 15.962], [9.451, 5.955, 23.688], [1.514, 9.343, 18.45], [10.156, 4.056, 16.534], [8.719, 6.995, 15.543], [9.971, 10.144, 13.083], [4.875, 6.203, 15.541], [0.194, 3.253, 15.066], [8.303, 3.99, 21.833], [0.193, 9.754, 19.686], [2.905, 6.242, 15.665], [4.257, 10.032, 15.603], [0.233, 6.684, 12.973], [8.15, 9.688, 17.287], [6.348, 7.487, 14.276], [2.842, 9.61, 19.606], [3.086, 2.6, 19.897], [6.437, 9.531, 16.971], [5.608, 6.201, 19.549], [5.695, 1.949, 13.682], [3.694, 4.251, 17.76], [1.23, 7.674, 19.145], [2.844, 7.82, 21.517], [1.664, 7.697, 12.788], [6.931, 5.798, 18.434], [2.063, 6.162, 17.708], [8.648, 3.386, 17.004], [2.63, 2.475, 17.42], [10.141, 3.45, 13.153], [3.034, 0.303, 14.659], [3.097, 0.206, 12.942], [4.736, 4.3, 14.464], [9.624, 5.617, 13.881], [1.142, 0.487, 17.461], [6.921, 6.259, 16.707]]}, "structure_after_r2SCAN": {"cell_angstrom": [10.5, 10.5, 31.0], "elements": "O O Si O O Si O Si Si O O O Si O O O O O O O O O O Si O O O O O Si Si O Si Si O O O O Si O O O O Si Si O Si Si Si O O Si Si O Si O O O Si O O O Si O Si O O Si O O O Si O O Hf O O O Hf O Hf O O O O O O Hf O O Hf O O O O O Hf O Hf O Hf O Hf O Hf Hf O Hf Hf Hf O Hf O O Hf O O Hf O Hf O Hf O O O O O O O O Hf Hf O Hf O O O O Hf O Hf O O O Al Al Ce Ce Ce O O O O O Al Al O O O O O O O O O O Al Ce O Ce Ce Al O O O O O", "tags": "101110010000011110111100011001100101111000100010100000101101001000011010121221211211122112111121122211222212222121212122112212211112111222211212111111111111111111111111111111111", "positions_angstrom": [[6.826, 7.638, 11.677], [4.267, 9.809, 9.104], [2.402, 1.227, 12.059], [6.103, 0.92, 16.299], [7.939, 0.092, 21.22], [1.011, 0.326, 7.057], [6.202, 9.382, 7.184], [6.69, 0.816, 12.878], [4.406, 6.244, 7.526], [1.91, 1.123, 5.956], [3.037, 5.492, 7.916], [6.726, 3.792, 5.496], [10.164, 8.204, 6.944], [1.237, 6.586, 10.005], [8.226, 0.923, 13.481], [9.683, 7.894, 13.601], [8.503, 3.317, 11.812], [7.624, 4.59, 7.914], [2.532, 8.801, 10.624], [6.286, 9.752, 13.073], [0.77, 1.311, 12.317], [2.644, 0.966, 10.477], [8.337, 10.475, 8.174], [10.288, 6.881, 9.486], [7.386, 8.302, 9.223], [2.026, 4.076, 9.734], [8.768, 9.471, 11.335], [5.408, 3.419, 7.778], [9.9, 5.67, 8.48], [2.958, 7.705, 11.776], [5.909, 8.168, 12.922], [10.489, 1.35, 7.762], [3.357, 1.663, 6.482], [1.968, 5.354, 10.738], [8.288, 2.269, 6.843], [0.956, 5.084, 12.005], [3.138, 2.586, 12.656], [5.666, 1.555, 19.433], [8.008, 8.171, 10.73], [9.252, 4.658, 5.992], [2.946, 2.609, 7.763], [0.332, 9.541, 6.331], [4.328, 8.045, 12.571], [2.288, 4.052, 8.092], [7.985, 3.82, 6.524], [8.599, 2.178, 9.478], [7.599, 2.6, 10.695], [4.647, 9.438, 7.563], [2.778, 10.078, 9.652], [0.233, 6.815, 6.309], [1.908, 10.267, 8.281], [6.268, 4.406, 8.767], [8.918, 1.454, 8.081], [4.84, 5.424, 6.16], [0.483, 9.568, 16.089], [10.433, 8.205, 8.558], [3.288, 6.158, 11.222], [6.509, 3.705, 10.179], [7.622, 9.087, 7.838], [9.224, 7.022, 10.699], [4.16, 0.255, 6.71], [5.475, 5.844, 8.734], [5.212, -0.429, 16.528], [4.175, 7.852, 7.316], [10.364, 5.351, 6.948], [8.543, 8.26, 6.785], [1.026, 4.237, 7.09], [4.204, 2.576, 13.96], [6.222, 3.585, 18.129], [4.233, 2.712, 5.566], [6.814, 1.32, 11.318], [5.255, 3.833, 6.181], [10.032, 5.308, 16.472], [6.601, 0.064, 25.218], [6.854, 1.928, 21.202], [6.604, 3.563, 25.228], [1.35, 0.061, 25.219], [5.388, 8.844, 19.595], [2.645, 8.804, 24.85], [3.811, 6.631, 17.712], [9.444, 3.572, 20.13], [9.371, 1.811, 23.459], [5.444, 0.092, 21.591], [4.153, 0.095, 17.726], [8.234, -0.024, 18.184], [9.042, 7.063, 25.271], [6.649, 5.31, 23.266], [4.648, 3.649, 19.522], [5.296, 3.296, 21.416], [6.646, 8.813, 23.261], [1.542, 5.51, 21.167], [1.214, 10.142, 14.761], [3.104, 4.993, 19.986], [5.431, 7.246, 21.575], [6.65, 1.82, 23.264], [1.054, 8.138, 16.566], [9.359, 0.202, 19.875], [1.398, 5.307, 23.266], [2.648, 1.807, 24.852], [6.602, 7.064, 25.22], [6.684, 8.805, 21.185], [0.239, 5.105, 19.683], [7.897, 8.81, 24.845], [4.118, 8.806, 23.459], [-0.016, 0.061, 23.745], [7.898, 1.809, 24.849], [8.799, 7.616, 17.564], [7.898, 5.31, 24.852], [2.646, 5.305, 24.854], [-0.017, 7.06, 23.746], [3.791, 7.057, 25.276], [7.155, 1.842, 17.722], [3.796, 3.556, 25.278], [0.973, 3.308, 17.402], [5.232, 7.058, 23.749], [8.249, 8.01, 20.325], [4.12, 5.308, 23.466], [4.248, 0.06, 19.879], [1.35, 7.057, 25.222], [-0.013, 3.561, 23.749], [0.161, 1.793, 19.726], [1.526, 8.811, 21.134], [9.042, 0.058, 25.27], [9.369, 8.811, 23.453], [8.387, 5.211, 19.144], [3.79, 0.052, 25.272], [1.4, 1.817, 23.265], [8.195, 2.052, 19.528], [0.625, 3.549, 21.585], [0.226, 0.064, 21.602], [4.276, 7.076, 19.855], [5.237, 3.56, 23.753], [3.342, 1.644, 15.076], [1.555, 1.658, 21.178], [2.75, -0.004, 21.34], [4.123, 1.81, 23.465], [1.396, 8.808, 23.262], [9.046, 3.558, 25.272], [5.232, 0.058, 23.746], [0.192, 7.099, 21.477], [9.593, 6.926, 19.376], [1.353, 3.56, 25.227], [9.361, 9.551, 15.799], [9.37, 5.31, 23.462], [1.449, 8.74, 18.234], [10.054, 3.523, 16.383], [8.674, 6.536, 15.455], [9.787, 9.985, 13.152], [4.735, 5.996, 15.565], [0.06, 2.823, 14.863], [8.262, 3.383, 21.611], [0.127, 9.103, 19.478], [2.726, 5.729, 15.511], [4.186, 9.518, 15.389], [0.24, 6.573, 12.924], [8.066, 9.164, 17.09], [6.241, 7.236, 14.214], [2.799, 8.975, 19.368], [3.036, 1.974, 19.704], [6.361, 8.926, 16.757], [5.572, 5.588, 19.373], [5.544, 1.739, 13.545], [3.576, 3.645, 17.622], [1.194, 7.058, 18.84], [2.768, 7.195, 21.284], [1.654, 7.596, 12.738], [6.882, 5.199, 18.251], [1.946, 5.503, 17.507], [8.586, 2.819, 16.874], [2.544, 1.881, 17.344], [10.248, 3.312, 12.956], [2.989, -0.078, 14.536], [3.038, -0.017, 12.835], [4.625, 4.021, 14.508], [9.704, 5.404, 13.815], [1.07, -0.057, 17.374], [6.87, 5.769, 16.558]]}, "run_times": ["melt and quench of 2 cells with the learned potential PET-MAD, 64 runs (177 atoms): 2,208 to 4,843 s each on 4 vCPUs (AMD EPYC, Intel Xeon).", "r²SCAN relaxation, 127 runs (177 atoms): 506 to 12,526 s each on 16 vCPUs (AMD EPYC, Intel Xeon).", "HSE06 single point, 4 runs (177 atoms): 598 to 713 s each on 16 vCPUs (AMD EPYC).", "r²SCAN relaxation, with no result as it passed its time limit: 21,604 s on 16 vCPUs (AMD EPYC)."]}